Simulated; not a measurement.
{"formula": "Ag3PSe4", "space_group": "P-43n", "property": "electric field gradients and quadrupole couplings", "method": {"name": "r²SCAN", "program": "dft", "known_error": "In our tests on 74 crystals, 83 quadrupole couplings of various elements lay typically 10% from the measured ones, and within 25% four times in five, though small ones can be far off."}, "notes": ["The gradients are for atoms at rest. Vzz is the tensor's principal value of largest size.", "The remaining notes are on the crystal's structure and ground state.", "r²SCAN puts Cu's and Ag's filled d levels too high, so such a compound's gap is typically 0.6 to 1.1 eV too narrow, and can close."], "values": {"sites": {"Ag": {"Vzz_1e21_V_per_m2": 12.4, "asymmetry": 0.0, "Vzz_axis": "along ⟨100⟩"}, "P": {"Vzz_1e21_V_per_m2": 0.0}, "Se": {"Vzz_1e21_V_per_m2": 43.7, "asymmetry": 0.0}}}, "structure": {"cell": {"a": 7.259}, "sites": [["Ag", "6c", 0.25, 0.5, 0], ["P", "2a", 0, 0, 0], ["Se", "8e", 0.1773, 0.1773, 0.1773]], "relaxed_in": "r²SCAN", "starting_structure": "a calculated one from the Open Quantum Materials Database"}, "ground_state": {"method": "r²SCAN", "program": "dft", "energy_above_hull_meV_per_atom": 31, "magnetic_order": "none"}, "notes_on_the_results": {"notes": ["Among the atoms of Ag, Vzz lies along 3 different directions.", "By Löwdin's projections, Ag's d orbitals hold 9.90 electrons, and dxy + dx²−y² − (dxz + dyz)/2 − dz² is −0.02, with z along the axis of Vzz. These counts move charge from anions to cations, so they compare only between sites with like neighbours, and to about 0.03 electron. A positive imbalance makes Vzz more positive, but uneven p orbitals, which aren't counted, often outweigh it.", "The remaining notes are on the crystal's structure and ground state.", "Another structure of this formula, one from the Materials Project in space group Pmn2_1, lies 28 meV per atom below the crystal."]}, "run_times": {"this_property": ["r²SCAN single point with electric field gradients (16 atoms, 5×5×5 k-mesh): 19 s on 4 vCPUs (AMD EPYC).", "r²SCAN single point (16 atoms, 5×5×5 k-mesh): 21 s on 4 vCPUs (AMD EPYC).", "Together these used 2.7 vCPU-minutes."]}}